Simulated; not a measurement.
{"formula": "La3Pd4Al2", "space_group": "C2/m", "property": "electric field gradients and quadrupole couplings", "method": {"name": "r²SCAN", "program": "our DFT code", "known_error": "In our tests on 74 crystals, 83 quadrupole couplings of various elements lay typically 10% from the measured ones, and within 25% four times in five, though small ones can be far off."}, "notes": ["The gradients are for atoms at rest. Vzz is the tensor's principal value of largest size. A coupling is the size of eQVzz/h, for the isotope's tabulated quadrupole moment Q (Stone, IAEA, INDC(NDS)-0833, 2021). A site's number counts its element's sites in the structure's order."], "caution": "Some of these results are doubtful; see the notes after them.", "values": {"sites": {"La1": {"Vzz_1e21_V_per_m2": -12.7, "asymmetry": 0.6, "isotope": "139La", "quadrupole_coupling_size_MHz": 63.2, "highest_NQR_line_MHz": 13.0}, "La2": {"Vzz_1e21_V_per_m2": 6.23, "asymmetry": 0.17, "isotope": "139La", "quadrupole_coupling_size_MHz": 31.0, "highest_NQR_line_MHz": 6.63}, "Pd1": {"Vzz_1e21_V_per_m2": 13.3, "asymmetry": 0.65, "isotope": "105Pd", "quadrupole_coupling_size_MHz": 213, "highest_NQR_line_MHz": 59.8}, "Pd2": {"Vzz_1e21_V_per_m2": 11.9, "asymmetry": 0.03, "isotope": "105Pd", "quadrupole_coupling_size_MHz": 189, "highest_NQR_line_MHz": 56.7}, "Al": {"Vzz_1e21_V_per_m2": 2.49, "asymmetry": 0.18, "Vzz_axis": "at 80° to its shortest bond (to Pd)", "isotope": "27Al", "quadrupole_coupling_size_MHz": 8.82, "highest_NQR_line_MHz": 2.63}}}, "structure": {"cell": {"a": 10.564, "b": 4.392, "c": 8.818, "beta": 98.43}, "sites": [["La", "2a", 0, 0, 0], ["La", "4i", 0.3789, 0, 0.6167], ["Pd", "4i", 0.0892, 0, 0.6407], ["Pd", "4i", 0.2764, 0, 0.9109], ["Al", "4i", 0.3176, 0, 0.2101]], "relaxed_in": "r²SCAN", "starting_structure": "a calculated one from the Alexandria database"}, "ground_state": {"method": "r²SCAN", "program": "our DFT code", "energy_above_hull_meV_per_atom": 25, "magnetic_order": "none"}, "notes_on_the_results": {"notes": ["By Löwdin's projections, Al's p orbital along the axis of Vzz holds 0.72 electrons, and the two across it 0.81 each on average. These counts move charge from anions to cations, so they compare only between sites with like neighbours, and to about 0.03 electron. In our tests an imbalance of under 0.2 electron followed the gradient poorly.", "The gradient at Pd1 and Pd2 is what is left of large parts that cancel. In our repeats of gradients over 0.3 × 10²¹ V/m² that passed our other checks, our DFT code's and VASP's sizes differed by over a quarter at 3 of 36 sites of Pd and 12 of 55 of Pt.", "At La1, La2, Pd1 and Pd2, a coarser mesh of k-points may change the gradient by up to a quarter, or by 0.04 × 10²¹ V/m² where it is small."]}, "run_times": {"this_property": ["Our DFT code, r²SCAN single point with electric field gradients, 2 runs (9 atoms): 23 s (1,080 k-points) and 44 s (2,240 k-points) on 16 vCPUs (AMD EPYC).", "Our DFT code, r²SCAN single point (9 atoms, 480 k-points): 19 s on 16 vCPUs (AMD EPYC).", "Together these used 23 vCPU-minutes."]}}